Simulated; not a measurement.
{"formula": "La3AgSiSe7", "space_group": "P6_3", "property": "point defect", "of": {"defect": "F on Se's site", "site": ["Se", "2b", "1/3", "2/3", 0.2381]}, "method": {"name": "r²SCAN supercell at one k-point, searched from several starting structures in PBEsol, corrected for its size, and set against HSE06's band edges", "program": "VASP 6.6.1, with our DFT code for the band edges and the permittivity, and pydefect 0.10.1 for the correction"}, "notes": ["F₂ is taken as no richer than at 1000 K and 1 bar, and all else is at 0 K.", "The remaining notes are on the crystal's structure and ground state.", "r²SCAN puts Cu's and Ag's filled d levels too high, so such a compound's gap is typically 0.6 to 1.1 eV too narrow, and can close."], "caution": "Some of these results are doubtful; see the notes after them.", "values": {"host_band_gap_eV": 2.36, "stable_charges": [1, -1], "transition_levels": [{"charges": "+1/-1", "above_valence_band_eV": 1.85, "below_conduction_band_eV": 0.51}], "formation_energy_with_fermi_level_at_valence_band_top_eV": {"+1": 0.02, "-1": 3.72}, "formation_energy_with_fermi_level_in_mid_gap_eV": 1.2, "growth_for_these_energies": {"favours_the_defect": "most", "chemical_potentials_from_elements_at_0_K_eV": {"F": -4.49, "Se": -0.88}, "in_equilibrium_with": ["elemental Ag", "elemental Si", "solid La₂SeF₄ (structure by analogy)", "solid LaSeF from the Materials Project"]}}, "structure": {"cell": {"a": 10.9, "c": 6.103}, "sites": [["Ag", "2a", 0, 0, 0], ["La", "6c", 0.1247, 0.3578, 0.4606], ["Si", "2b", "1/3", "2/3", 0.8696], ["Se", "2b", "1/3", "2/3", 0.2381], ["Se", "6c", 0.0916, 0.266, 0.9745], ["Se", "6c", 0.1125, 0.5884, 0.7249]], "relaxed_in": "r²SCAN", "starting_structure": "a measured one from the Crystallography Open Database"}, "ground_state": {"method": "r²SCAN", "program": "our DFT code", "energy_above_hull_meV_per_atom": 0, "magnetic_order": "none"}, "notes_on_the_results": {"notes": ["Charges from +1 to −1 were calculated, in a supercell of 48 atoms whose images lie 10.9 Å apart. There, at one mean-value k-point, away from Γ, VASP relaxed 13 defect structures with PBEsol, and then, with r²SCAN, the best at each charge that the defect held. A relaxation stops, often at its first step in the second functional, once it is predicted to gain under 4 meV more in the first or 8 meV in the second, and that gain is counted. One that runs out of steps may have up to 50 meV left. The size correction (after Kumagai and Oba) uses a static permittivity of 15.5 to 16.1 by axis. Of three sites it is on the one that is lowest at a charge of +1, by 0.00 and 0.62 eV in PBEsol. Its other charges were started only there, and on another site its levels may differ.", "Aligned by the mean electrostatic potential, HSE06's valence-band top lies 0.27 eV below r²SCAN's, and its conduction-band bottom 0.13 eV above r²SCAN's, whose gap is 1.96 eV with the supercell's settings. Unless it is said below, a deep level stays put while those edges move, so its depth changes by that edge's shift.", "The level (+1/−1) takes more than one electron at once (negative U), and there the charge 0 lies 0.46 eV higher by a hydrogen-like estimate.", "At a charge of +1, it has 1 Si at 1.64 Å, where Se had 1 Si at 2.25 Å, and lies 0.7 Å off the site. At a charge of −1, it has 2 La at 2.26 to 2.39 Å, where Se had 1 Si at 2.25 Å (of which 1 Si is now 3.18 Å away), and lies 2.6 Å off the site.", "Much of the conduction-band bottom lies on La, whose 4f levels r²SCAN misplaces, so the defect's levels are less sure than usual.", "At a charge of −1 it has moved so far that it is really an interstitial beside a vacancy. Only the nearest neighbours are listed, so longer bonds may be left out.", "The remaining notes are on the crystal's structure and ground state.", "Its volume ends 8% larger than in the measured structure from which it began, which is beyond the usual error."], "on_the_method": {"known_error": "Twenty donors' levels were 0.15 eV from measured ones on average, but the seven deeper than 0.1 eV were 0.4 off and the worst 1.4; formation energies were 0.5 eV off for Schottky and Frenkel pairs, nearly all in halides, and a like calculation of neutral oxygen vacancies was 0.8 eV off."}}, "run_times": {"this_property": ["Our DFT code, r²SCAN single point (24 atoms, 36 k-points): 45 s on 4 vCPUs (Intel Xeon).", "Our DFT code, HSE06 single point with band energies (24 atoms, 36 k-points, bands at 2 k-points): 6.8 min on 32 vCPUs (Intel Xeon).", "Our DFT code, r²SCAN single point with band energies (24 atoms, 45 k-points, bands at 4 k-points): 52 s on 4 vCPUs (Intel Xeon).", "Our DFT code, r²SCAN DFPT Γ-point phonons, permittivity and Born charges with their ground state (24 atoms, 45 k-points, further k-points of its own for the field's response): 3.1 min on 16 vCPUs (AMD EPYC).", "pydefect, finite-size charge corrections, 12 runs: 2 to 4 s each on 4 vCPUs (AMD EPYC), summing to 33 s.", "Its runs, timed or not, include those on the perfect crystal, and any on an element, but not those behind its hull of competing phases."]}}